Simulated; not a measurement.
{"series": "Responses to fields and strains: ZrO2 with n Ce on cation sites, in a cell of 32 formula units, as a (111) film at +2% strain", "what_changes": "the number n", "about": "These values are gathered from the members' own records, and the series may have further members that aren't given here. A pair of members is compared in the methods that have both. The methods disagree on it if two put it in opposite orders, each by more than any stated margin, and it's otherwise too close to tell if one is within that margin. Signs are counted likewise. A percentage is null where the mean size is within the margin. Agreement between methods doesn't show that they're right.", "quantities": [{"quantity": "the polar phase's static permittivity normal to the film", "methods_and_checks": ["DFT, for one domain at 0 K, from structures that the learned potential PET-MAD proposed. Each functional has its own relaxations. Against measurements, the static permittivity of stress-free cells in r²SCAN+rVV10 had errors of −31 to +145% (8 values) in HfO2 and its alloys and −11 to +27% (6 values) in ZrO2 and its alloys."], "members": [{"member": "n = 0 (Zr32O64)", "r²SCAN+rVV10": 26.5, "r²SCAN": 27.6, "PBEsol": 27.9, "LDA": 25.9}, {"member": "n = 2 (Zr30Ce2O64)", "r²SCAN+rVV10": 28.3, "r²SCAN": 29.6, "PBEsol": 29.8, "LDA": 27.7}, {"member": "n = 4 (Zr28Ce4O64)", "r²SCAN+rVV10": 29.6, "r²SCAN": 30.8, "PBEsol": 31.2, "LDA": 29.3}], "agreement": {"margin": 0.3, "all methods": {"on_each_member's_sign": {"agree": 3, "disagree": 0}, "on_each_pair's_order": {"agree": 3, "disagree": 0}}, "r²SCAN against r²SCAN+rVV10": {"on_each_member's_sign": {"agree": 3, "disagree": 0}, "on_each_pair's_order": {"agree": 3, "disagree": 0}, "mean_difference": 1.2, "mean_absolute_difference_as_percent_of_the_mean_size": 4.3, "mean_absolute_difference_in_changes_between_members_as_percent_of_their_mean_size": 6.5}, "PBEsol against r²SCAN+rVV10": {"on_each_member's_sign": {"agree": 3, "disagree": 0}, "on_each_pair's_order": {"agree": 3, "disagree": 0}, "mean_difference": 1.5, "mean_absolute_difference_as_percent_of_the_mean_size": 5.3, "mean_absolute_difference_in_changes_between_members_as_percent_of_their_mean_size": 6.5}, "LDA against r²SCAN+rVV10": {"on_each_member's_sign": {"agree": 3, "disagree": 0}, "on_each_pair's_order": {"agree": 3, "disagree": 0}, "mean_difference": -0.5, "mean_absolute_difference_as_percent_of_the_mean_size": 1.8, "mean_absolute_difference_in_changes_between_members_as_percent_of_their_mean_size": 9.7}}}, {"quantity": "the polar phase's e33, in C/m²", "methods_and_checks": ["DFT, for one domain at 0 K, from structures that the learned potential PET-MAD proposed. Each functional has its own relaxations. Signs are for an axis along the polarisation, as counted from the fluorite structure. This quantity wasn't checked against measurements in HfO2 or ZrO2."], "members": [{"member": "n = 0 (Zr32O64)", "r²SCAN+rVV10": -1.62, "r²SCAN": -1.57, "PBEsol": -1.53, "LDA": -1.61}, {"member": "n = 2 (Zr30Ce2O64)", "r²SCAN+rVV10": -1.67, "r²SCAN": -1.61, "PBEsol": -1.56, "LDA": -1.65}, {"member": "n = 4 (Zr28Ce4O64)", "r²SCAN+rVV10": -1.65, "r²SCAN": -1.6, "PBEsol": -1.48, "LDA": -1.49}], "agreement": {"margin": 0.015, "all methods": {"on_each_member's_sign": {"agree": 3, "disagree": 0}, "on_each_pair's_order": {"agree": 1, "disagree": 1, "too_close_to_tell": 1}}, "r²SCAN against r²SCAN+rVV10": {"on_each_member's_sign": {"agree": 3, "disagree": 0}, "on_each_pair's_order": {"agree": 2, "disagree": 0, "too_close_to_tell": 1}, "mean_difference": 0.0533, "mean_absolute_difference_as_percent_of_the_mean_size": 3.2, "mean_absolute_difference_in_changes_between_members_as_percent_of_their_mean_size": 20.0}, "PBEsol against r²SCAN+rVV10": {"on_each_member's_sign": {"agree": 3, "disagree": 0}, "on_each_pair's_order": {"agree": 2, "disagree": 1}, "mean_difference": 0.123, "mean_absolute_difference_as_percent_of_the_mean_size": 7.5, "mean_absolute_difference_in_changes_between_members_as_percent_of_their_mean_size": 160.0}, "LDA against r²SCAN+rVV10": {"on_each_member's_sign": {"agree": 3, "disagree": 0}, "on_each_pair's_order": {"agree": 2, "disagree": 1}, "mean_difference": 0.0633, "mean_absolute_difference_as_percent_of_the_mean_size": 3.8, "mean_absolute_difference_in_changes_between_members_as_percent_of_their_mean_size": 300.0}}}, {"quantity": "the polar phase's d33 with its plane clamped, in pm/V", "methods_and_checks": ["DFT, for one domain at 0 K, from structures that the learned potential PET-MAD proposed. Each functional has its own relaxations. Signs are for an axis along the polarisation, as counted from the fluorite structure. This quantity wasn't checked against measurements in HfO2 or ZrO2."], "members": [{"member": "n = 0 (Zr32O64)", "r²SCAN+rVV10": -1.13, "r²SCAN": -1.21, "PBEsol": -0.85, "LDA": -0.52}, {"member": "n = 2 (Zr30Ce2O64)", "r²SCAN+rVV10": -1.44, "r²SCAN": -1.53, "PBEsol": -1.06, "LDA": -0.6}, {"member": "n = 4 (Zr28Ce4O64)", "r²SCAN+rVV10": -0.86, "r²SCAN": -1.03, "PBEsol": -0.29, "LDA": 0.42}], "agreement": {"margin": 0.05, "all methods": {"on_each_member's_sign": {"agree": 2, "disagree": 1}, "on_each_pair's_order": {"agree": 3, "disagree": 0}}, "r²SCAN against r²SCAN+rVV10": {"on_each_member's_sign": {"agree": 3, "disagree": 0}, "on_each_pair's_order": {"agree": 3, "disagree": 0}, "mean_difference": -0.113, "mean_absolute_difference_as_percent_of_the_mean_size": 9.9, "mean_absolute_difference_in_changes_between_members_as_percent_of_their_mean_size": 15.5}, "PBEsol against r²SCAN+rVV10": {"on_each_member's_sign": {"agree": 3, "disagree": 0}, "on_each_pair's_order": {"agree": 3, "disagree": 0}, "mean_difference": 0.41, "mean_absolute_difference_as_percent_of_the_mean_size": 35.9, "mean_absolute_difference_in_changes_between_members_as_percent_of_their_mean_size": 50.0}, "LDA against r²SCAN+rVV10": {"on_each_member's_sign": {"agree": 2, "disagree": 1}, "on_each_pair's_order": {"agree": 3, "disagree": 0}, "mean_difference": 0.91, "mean_absolute_difference_as_percent_of_the_mean_size": 79.6, "mean_absolute_difference_in_changes_between_members_as_percent_of_their_mean_size": 115.5}}}, {"quantity": "the tetragonal phase's static permittivity normal to the film, with its fourfold axis at about 55° to the film's normal", "methods_and_checks": ["DFT, for one domain at 0 K, from structures that the learned potential PET-MAD proposed. Each functional has its own relaxations. Against measurements, the static permittivity of stress-free cells in r²SCAN+rVV10 had errors of −31 to +145% (8 values) in HfO2 and its alloys and −11 to +27% (6 values) in ZrO2 and its alloys."], "members": [{"member": "n = 0 (Zr32O64)", "r²SCAN+rVV10": 32.8, "r²SCAN": 33.8, "PBEsol": 34.2, "LDA": 31.1}, {"member": "n = 2 (Zr30Ce2O64)", "note": "In r²SCAN and PBEsol the tetragonal cell has distorted with the cell's own period, and only 33% of the Hf and Zr that could have eight bonds keep them. That can halve its permittivity. The other methods are in a less distorted form. The tetragonal phase's ions don't respond linearly to fields of ±1 MV/cm in r²SCAN+rVV10, so its linear values may hold only for much smaller ones.", "r²SCAN+rVV10": 32.9, "r²SCAN": 50.9, "PBEsol": 40.2, "LDA": 30.6}, {"member": "n = 4 (Zr28Ce4O64)", "note": "In r²SCAN+rVV10, r²SCAN and PBEsol the tetragonal cell has distorted with the cell's own period, and only 36 to 61% of the Hf and Zr that could have eight bonds keep them. That can halve its permittivity. The other methods are in a less distorted form.", "r²SCAN+rVV10": 32.2, "r²SCAN": 32.9, "PBEsol": 31.6, "LDA": 30.5}], "agreement": {"margin": 0.3, "all methods": {"on_each_member's_sign": {"agree": 3, "disagree": 0}, "on_each_pair's_order": {"agree": 1, "disagree": 1, "too_close_to_tell": 1}}, "r²SCAN against r²SCAN+rVV10": {"on_each_member's_sign": {"agree": 3, "disagree": 0}, "on_each_pair's_order": {"agree": 2, "disagree": 0, "too_close_to_tell": 1}, "mean_difference": 6.57, "mean_absolute_difference_as_percent_of_the_mean_size": 20.1, "mean_absolute_difference_in_changes_between_members_as_percent_of_their_mean_size": 2471.4}, "PBEsol against r²SCAN+rVV10": {"on_each_member's_sign": {"agree": 3, "disagree": 0}, "on_each_pair's_order": {"agree": 2, "disagree": 0, "too_close_to_tell": 1}, "mean_difference": 2.7, "mean_absolute_difference_as_percent_of_the_mean_size": 9.5, "mean_absolute_difference_in_changes_between_members_as_percent_of_their_mean_size": 1128.6}, "LDA against r²SCAN+rVV10": {"on_each_member's_sign": {"agree": 3, "disagree": 0}, "on_each_pair's_order": {"agree": 1, "disagree": 0, "too_close_to_tell": 2}, "mean_difference": -1.9, "mean_absolute_difference_as_percent_of_the_mean_size": 5.8, "mean_absolute_difference_in_changes_between_members_as_percent_of_their_mean_size": 85.7}}}, {"quantity": "the monoclinic phase's static permittivity normal to the film, with its long axis (when stress-free) at about 55° to the film's normal, its twofold axis at about 55° to the film's normal and the normal within its obtuse angle", "methods_and_checks": ["DFT, for one domain at 0 K, from structures that the learned potential PET-MAD proposed. Each functional has its own relaxations. Against measurements, the static permittivity of stress-free cells in r²SCAN+rVV10 had errors of −31 to +145% (8 values) in HfO2 and its alloys and −11 to +27% (6 values) in ZrO2 and its alloys."], "members": [{"member": "n = 0 (Zr32O64)", "r²SCAN+rVV10": 22.0, "r²SCAN": 22.4, "PBEsol": 22.8, "LDA": 21.4}, {"member": "n = 2 (Zr30Ce2O64)", "r²SCAN+rVV10": 23.2, "r²SCAN": 23.6, "PBEsol": 23.9, "LDA": 22.5}, {"member": "n = 4 (Zr28Ce4O64)", "r²SCAN+rVV10": 24.4, "r²SCAN": 24.8, "PBEsol": 25.1, "LDA": 23.6}], "agreement": {"margin": 0.2, "all methods": {"on_each_member's_sign": {"agree": 3, "disagree": 0}, "on_each_pair's_order": {"agree": 3, "disagree": 0}}, "r²SCAN against r²SCAN+rVV10": {"on_each_member's_sign": {"agree": 3, "disagree": 0}, "on_each_pair's_order": {"agree": 3, "disagree": 0}, "mean_difference": 0.4, "mean_absolute_difference_as_percent_of_the_mean_size": 1.7, "mean_absolute_difference_in_changes_between_members_as_percent_of_their_mean_size": 0.0}, "PBEsol against r²SCAN+rVV10": {"on_each_member's_sign": {"agree": 3, "disagree": 0}, "on_each_pair's_order": {"agree": 3, "disagree": 0}, "mean_difference": 0.733, "mean_absolute_difference_as_percent_of_the_mean_size": 3.2, "mean_absolute_difference_in_changes_between_members_as_percent_of_their_mean_size": 4.2}, "LDA against r²SCAN+rVV10": {"on_each_member's_sign": {"agree": 3, "disagree": 0}, "on_each_pair's_order": {"agree": 3, "disagree": 0}, "mean_difference": -0.7, "mean_absolute_difference_as_percent_of_the_mean_size": 3.0, "mean_absolute_difference_in_changes_between_members_as_percent_of_their_mean_size": 8.3}}}]}